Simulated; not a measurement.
{"formula": "Ga2O3", "crystal": "α-Ga2O3", "space_group": "R-3c", "property": "how much a point defect lowers the lattice thermal conductivity", "of": {"defect": "N on O's site", "site": "18e (0.3033, 0, 0.25)", "charge": 5, "unpaired_electrons": 0, "guest's_distance_from_that_site_in_r²SCAN_Å": 1.58, "masses_amu": {"N": 14.0, "O": 16.0}, "1e20_per_cm3_as_percent_of_the_atoms": 0.097}, "series": ["Defects on O's site in α-Ga2O3, at a charge of +5, as scatterers of heat", "N on O's site in α-Ga2O3, at each charge, as a scatterer of heat", "N on O's site in different crystals, at a charge of +5, as a scatterer of heat"], "method": {"programs": "VASP 6.6.1 for the forces, phono3py 4.13 for three-phonon scattering and the Boltzmann equation, FourPhonon 1.3 for four-phonon scattering, and our own scripts for the sum over the three lowest branches, isotope scattering (by Tamura's formula), relaxations, force constants and T-matrix", "steps": ["The defect's spin and starting structure were taken from a separate search of ours in VASP, among several structures.", "It was relaxed in r²SCAN in supercells of 80 and 160 sites, and from r²SCAN's structure in HSE06 and in PBEsol in 80, each at that method's own lattice constants, in a uniform background charge. Its distances and stretching constants are given for the large supercell in r²SCAN, and for the small one in the other two.", "In each of those, force constants were calculated for the guest and its first neighbours, and for any far-moved or spin-bearing atoms and their neighbours, by moves of ±0.02 Å, with symmetry used for equivalent atoms. In r²SCAN's small supercell that was done for the nearest 25 atoms, out to about the second neighbours, and every method takes the outer ones' part from there. In r²SCAN's large supercell it was also done for 11 atoms at the ends of the bonds beyond those that the strain weakens most, and every method takes their part from there. HSE06 and PBEsol take the change from the small supercell to the large one from r²SCAN. Further out, to about 8 Å, the change in the force constants comes from the defect's strain and the pure crystal's third-order constants.", "Each phonon's rate of scattering is the T-matrix's, which holds to all orders for one defect in an endless crystal (after Mingo and others, 2010). It's averaged over the defect's orientations, multiplied by the concentration, and added to the phonon's other rates. A rate that is given for a frequency is a weighted mean over the phonons within about 12% of it, each scaled to it as the fourth power (or within about 20% and as the square, for the pure crystal's). So near a sharp resonance it can be far from the rate at that very frequency. Mass and bonds interfere, so their separate parts don't add up to the whole. A resonance here is a frequency at which one scattering channel's phase shift rises through an odd multiple of π/2, where that channel scatters as strongly as it can. It may be sharp or very broad, and is counted only if the shift goes on by at least 0.1π before it falls back. The shifts are found with the crystal's spectrum smoothed over about 0.2% of its highest frequency, so a resonance that needs a sharper feature of that spectrum, such as a flat band's edge, isn't counted. In 200 tests on coarser grids of frequencies and wavevectors, 96% gave the same result within 3%. In the others the lowest resonance moved by up to 60%, or was found on only one grid.", "The pure crystal was relaxed in each method, at 0 K and with no thermal expansion. HSE06's was relaxed in r²SCAN with the hybrid's change in the forces and stress added, as found in a supercell of 80 atoms.", "Its harmonic force constants come from moving each atom by ±0.02 Å, in r²SCAN in a supercell of 160 atoms. HSE06's and PBEsol's are those, plus the method's own difference from r²SCAN in 80 atoms. Each supercell has one k-point, away from Γ, and a cutoff of 420 eV. The dipoles' long-range part has VASP's Born charges in PBEsol, and the electronic permittivity in r²SCAN from our DFT code. It's multiplied by 1.05 in HSE06 and 0.90 in PBEsol, as fitted to their distant force constants.", "Its third- and fourth-order constants were fitted to the forces in small, randomly shaken supercells, in r²SCAN and in PBEsol. HSE06 has no fit of its own. It takes r²SCAN's, with the third order multiplied by 0.96, the ratio of the two methods' cubic forces in one shaken supercell.", "The conductivity is the lattice's alone, with three-phonon, four-phonon and natural isotope scattering, and is a mean over directions unless one is named. Relaxation times were summed over a mesh of 2,535 wavevectors, except in the three lowest branches, which our own script summed over 6,000 distinct ones that crowd towards Γ. There the three- and four-phonon rates are interpolated, with the three-phonon ones near Γ calculated on meshes two and four times as fine. For longer waves than were calculated, both are taken to fall as the square of the frequency. What the full solution of the Boltzmann equation adds to the relaxation times' result was taken from a mesh of 441 wavevectors, and the tunnelling between branches was added."], "known_error": "This method missed our pass mark against measurements at 300 K. For 11 impurities that give few free carriers, r²SCAN's added thermal resistivity is typically off by a factor of 1.6, either way, where the mark was 1.5. The worst three are off by 2.5 to 3, and the conductivity itself typically by 22%. Of 21 pairs of their samples that differ clearly, 15 are in the right order. A twelfth impurity gave no result. No oxide is in that check. It's much worse for dopants that give free carriers. For five in Si, 3C-SiC and GaN, the measured added resistivity is typically four times r²SCAN's, and can be far more, probably because the carriers' own scattering is left out. So these values aren't those of a crystal with that many free carriers. The change in the force constants is cut off beyond the nearest atoms, in every method alike. Against r²SCAN's own forces for a frozen sound wave, on ten dopants, that put the bonds' part of the scattering off by about 10% in the middle of the acoustic band, and by a typical factor of 1.5 (2.7 at worst) at the lowest frequencies tested, either way. Against published calculations of 12 defects, r²SCAN's added resistivity is within 40% for nine. For three shallow dopants it's about two to four times smaller than theirs, which we haven't explained."}, "results": {"r²SCAN": {"mean_conductivity_at_300_K_without_free_carriers_W_per_m_K": {"pure": 16.2, "1e17 per cm³": 16.2, "1e18 per cm³": 16.0, "1e19 per cm³": 14.7, "1e20 per cm³": 9.64, "1e21 per cm³": 4.23}, "defects_per_cm3_that_lower_it_by": {"a tenth": 1.1e+19, "half": 1.7e+20}, "with_1e20_defects_per_cm3": {"fall_at_300_K_percent": 40, "added_thermal_resistivity_at_300_K_m_K_per_kW": 42, "conductivity_at_300_K_with_part_of_the_scattering_W_per_m_K": {"the change of mass alone": 16.2, "the change of the bonds alone": 9.63}, "other_conductivities_W_per_m_K": {"across c, at 300 K": {"pure": 16.4, "with_defects": 9.83}, "along c, at 300 K": {"pure": 15.7, "with_defects": 9.25}, "at 200 K": {"pure": 28.0, "with_defects": 13.2}, "at 400 K": {"pure": 11.6, "with_defects": 7.79}, "at 600 K": {"pure": 7.45, "with_defects": 5.74}, "with boundaries that limit free paths to 20 nm, at 300 K": {"pure": 5.98, "with_defects": 4.22}, "with boundaries that limit free paths to 100 nm, at 300 K": {"pure": 9.24, "with_defects": 5.55}, "with boundaries that limit free paths to 1000 nm, at 300 K": {"pure": 13.1, "with_defects": 7.31}}, "below_which_half_of_the_heat_is_carried_by_relaxation_times_at_300_K": {"frequency_THz": {"pure": 2.6}, "free_path_nm": {"pure": 65}}, "mean_scattering_rates_of_phonons_at_300_K_per_ns": {"1.5 THz": {"by_the_defects": 36, "by_their_mass_alone": 0.00017, "by_their_bonds_alone": 36, "in_the_pure_crystal": 40}, "2 THz": {"by_the_defects": 140, "by_their_mass_alone": 0.00052, "by_their_bonds_alone": 150, "in_the_pure_crystal": 70}, "3 THz": {"by_the_defects": 490, "by_their_mass_alone": 0.0023, "by_their_bonds_alone": 490, "in_the_pure_crystal": 180}, "4 THz": {"by_the_defects": 290, "by_their_mass_alone": 0.006, "by_their_bonds_alone": 290, "in_the_pure_crystal": 370}, "6 THz": {"by_the_defects": 280, "by_their_mass_alone": 0.0051, "by_their_bonds_alone": 280, "in_the_pure_crystal": 420}, "8 THz": {"by_the_defects": 290, "by_their_mass_alone": 0.092, "by_their_bonds_alone": 290, "in_the_pure_crystal": 850}}}, "lowest_resonance": {"frequency_THz": 2.6}, "the_guest's_neighbours": [{"to": "2 O", "distance_Å": 1.27, "stretching_constant_eV_per_Å2": 36.5}, {"to": "2 Ga", "distance_Å": 2.82, "stretching_constant_eV_per_Å2": 0.4}, {"to": "2 Ga", "distance_Å": 3.23, "stretching_constant_eV_per_Å2": 0.5}], "O's_neighbours_in_the_pure_crystal": [{"to": "2 Ga", "distance_Å": 1.93, "stretching_constant_eV_per_Å2": 6.8}, {"to": "2 Ga", "distance_Å": 2.07, "stretching_constant_eV_per_Å2": 1.5}], "principal_stiffnesses_against_moving_that_atom_alone_eV_per_Å2": {"N": [5.7, 50.3, 51.3], "O in the pure crystal": [9.3, 15.6, 21.4]}}, "HSE06": {"mean_conductivity_at_300_K_without_free_carriers_W_per_m_K": {"pure": 14.6, "1e17 per cm³": 14.5, "1e18 per cm³": 14.4, "1e19 per cm³": 13.3, "1e20 per cm³": 8.82, "1e21 per cm³": 3.92}, "defects_per_cm3_that_lower_it_by": {"a tenth": 1.1e+19, "half": 1.9e+20}, "with_1e20_defects_per_cm3": {"fall_at_300_K_percent": 39, "added_thermal_resistivity_at_300_K_m_K_per_kW": 45, "conductivity_at_300_K_with_part_of_the_scattering_W_per_m_K": {"the change of mass alone": 14.6, "the change of the bonds alone": 8.82}, "other_conductivities_W_per_m_K": {"across c, at 300 K": {"pure": 14.7, "with_defects": 8.94}, "along c, at 300 K": {"pure": 14.4, "with_defects": 8.58}, "at 200 K": {"pure": 24.8, "with_defects": 11.9}, "at 400 K": {"pure": 10.4, "with_defects": 7.16}, "at 600 K": {"pure": 6.83, "with_defects": 5.31}, "with boundaries that limit free paths to 20 nm, at 300 K": {"pure": 5.68, "with_defects": 4.08}, "with boundaries that limit free paths to 100 nm, at 300 K": {"pure": 8.57, "with_defects": 5.27}, "with boundaries that limit free paths to 1000 nm, at 300 K": {"pure": 11.9, "with_defects": 6.81}}, "below_which_half_of_the_heat_is_carried_by_relaxation_times_at_300_K": {"frequency_THz": {"pure": 2.6}, "free_path_nm": {"pure": 58}}, "mean_scattering_rates_of_phonons_at_300_K_per_ns": {"1.5 THz": {"by_the_defects": 47, "by_their_mass_alone": 0.00018, "by_their_bonds_alone": 47, "in_the_pure_crystal": 47}, "2 THz": {"by_the_defects": 190, "by_their_mass_alone": 0.00053, "by_their_bonds_alone": 190, "in_the_pure_crystal": 82}, "3 THz": {"by_the_defects": 470, "by_their_mass_alone": 0.0023, "by_their_bonds_alone": 470, "in_the_pure_crystal": 220}, "4 THz": {"by_the_defects": 280, "by_their_mass_alone": 0.005, "by_their_bonds_alone": 280, "in_the_pure_crystal": 420}, "6 THz": {"by_the_defects": 280, "by_their_mass_alone": 0.0042, "by_their_bonds_alone": 280, "in_the_pure_crystal": 470}, "8 THz": {"by_the_defects": 290, "by_their_mass_alone": 0.13, "by_their_bonds_alone": 300, "in_the_pure_crystal": 980}}}, "lowest_resonance": {"frequency_THz": 2.5}, "the_guest's_neighbours": [{"to": "2 O", "distance_Å": 1.26, "stretching_constant_eV_per_Å2": 43.5}, {"to": "2 Ga", "distance_Å": 2.87, "stretching_constant_eV_per_Å2": 0.4}, {"to": "2 Ga", "distance_Å": 3.22, "stretching_constant_eV_per_Å2": 0.6}], "O's_neighbours_in_the_pure_crystal": [{"to": "2 Ga", "distance_Å": 1.92, "stretching_constant_eV_per_Å2": 6.3}, {"to": "2 Ga", "distance_Å": 2.08, "stretching_constant_eV_per_Å2": 1.1}], "principal_stiffnesses_against_moving_that_atom_alone_eV_per_Å2": {"N": [5.7, 56.3, 61.4], "O in the pure crystal": [9.4, 15.5, 21.3]}}, "PBEsol": {"mean_conductivity_at_300_K_without_free_carriers_W_per_m_K": {"pure": 15.1, "1e17 per cm³": 15.1, "1e18 per cm³": 14.9, "1e19 per cm³": 13.7, "1e20 per cm³": 9.01, "1e21 per cm³": 3.96}, "defects_per_cm3_that_lower_it_by": {"a tenth": 1.1e+19, "half": 1.8e+20}, "with_1e20_defects_per_cm3": {"fall_at_300_K_percent": 40, "added_thermal_resistivity_at_300_K_m_K_per_kW": 45, "conductivity_at_300_K_with_part_of_the_scattering_W_per_m_K": {"the change of mass alone": 15.1, "the change of the bonds alone": 9.0}, "other_conductivities_W_per_m_K": {"across c, at 300 K": {"pure": 15.4, "with_defects": 9.28}, "along c, at 300 K": {"pure": 14.4, "with_defects": 8.47}, "at 200 K": {"pure": 26.0, "with_defects": 12.3}, "at 400 K": {"pure": 10.8, "with_defects": 7.26}, "at 600 K": {"pure": 6.99, "with_defects": 5.38}, "with boundaries that limit free paths to 20 nm, at 300 K": {"pure": 5.72, "with_defects": 4.05}, "with boundaries that limit free paths to 100 nm, at 300 K": {"pure": 8.75, "with_defects": 5.29}, "with boundaries that limit free paths to 1000 nm, at 300 K": {"pure": 12.3, "with_defects": 6.9}}, "below_which_half_of_the_heat_is_carried_by_relaxation_times_at_300_K": {"frequency_THz": {"pure": 2.5}, "free_path_nm": {"pure": 62}}, "mean_scattering_rates_of_phonons_at_300_K_per_ns": {"1.5 THz": {"by_the_defects": 44, "by_their_mass_alone": 0.0002, "by_their_bonds_alone": 44, "in_the_pure_crystal": 43}, "2 THz": {"by_the_defects": 190, "by_their_mass_alone": 0.00059, "by_their_bonds_alone": 190, "in_the_pure_crystal": 75}, "3 THz": {"by_the_defects": 410, "by_their_mass_alone": 0.0026, "by_their_bonds_alone": 410, "in_the_pure_crystal": 200}, "4 THz": {"by_the_defects": 250, "by_their_mass_alone": 0.0051, "by_their_bonds_alone": 250, "in_the_pure_crystal": 380}, "6 THz": {"by_the_defects": 260, "by_their_mass_alone": 0.0042, "by_their_bonds_alone": 260, "in_the_pure_crystal": 420}, "8 THz": {"by_the_defects": 280, "by_their_mass_alone": 0.27, "by_their_bonds_alone": 280, "in_the_pure_crystal": 940}}}, "lowest_resonance": {"frequency_THz": 2.5}, "the_guest's_neighbours": [{"to": "2 O", "distance_Å": 1.28, "stretching_constant_eV_per_Å2": 35.1}, {"to": "2 Ga", "distance_Å": 2.85, "stretching_constant_eV_per_Å2": 0.2}, {"to": "2 Ga", "distance_Å": 3.22, "stretching_constant_eV_per_Å2": 0.5}], "O's_neighbours_in_the_pure_crystal": [{"to": "2 Ga", "distance_Å": 1.93, "stretching_constant_eV_per_Å2": 6.1}, {"to": "2 Ga", "distance_Å": 2.08, "stretching_constant_eV_per_Å2": 1.3}], "principal_stiffnesses_against_moving_that_atom_alone_eV_per_Å2": {"N": [5.1, 47.3, 50.0], "O in the pure crystal": [8.5, 14.4, 19.7]}}}, "agreement": "At 300 K, 1e20 of these defects per cm³ lower the mean conductivity by 40% in r²SCAN, 39% in HSE06 and 40% in PBEsol. So the methods agree closely on the added resistivity, whose largest value is 1.07 times the smallest. Beside that of the O that it replaces, the guest's mean stiffness is 131% higher in r²SCAN, 167% higher in HSE06 and 140% higher in PBEsol. In every method the change of the bonds alone scatters more than that of mass. The lowest resonance is at 2.6 THz in r²SCAN, 2.5 THz in HSE06 and 2.5 THz in PBEsol.", "structure": {"host": {"cell_in_Å": {"r²SCAN": {"a": 4.996, "c": 13.465}, "HSE06": {"a": 4.986, "c": 13.454}, "PBEsol": {"a": 5.004, "c": 13.452}}, "sites_in_r²SCAN": [["Ga", "12c", 0.0, 0.0, 0.1448], ["O", "18e", 0.3033, 0.0, 0.25]], "starting_structure": "a measured one from the Crystallography Open Database"}, "the_guest's_place_in_r²SCAN_as_fractions_of_the_cell": [0.987, 0.0, 0.25], "nearby_atoms_in_r²SCAN_in_Å_from_the_guest_with_x_along_a_and_y_in_the_plane_of_a_and_b": [["N", 0.0, 0.0, 0.0], ["O", -0.69, 1.07, 0.05], ["O", -0.69, -1.07, -0.05], ["Ga", 0.06, 0.01, -2.81], ["Ga", 0.06, -0.01, 2.82], ["O", -1.72, 0.1, -2.26], ["O", -1.72, -0.1, 2.26], ["O", 0.88, -1.57, -2.23], ["O", 0.88, 1.57, 2.23], ["O", 1.04, 1.49, -2.22], ["O", 1.04, -1.49, 2.22], ["Ga", -2.55, 1.42, -0.92], ["Ga", -2.55, -1.42, 0.92], ["Ga", 0.12, -2.92, -0.92], ["Ga", 0.12, 2.92, 0.92], ["Ga", 2.65, 1.58, -0.97], ["Ga", 2.65, -1.58, 0.97]]}, "notes": {"on all the methods": ["These values are for this defect alone, spread at random, with no clusters or precipitates. The higher concentrations may be far more than the crystal can dissolve.", "A charged defect comes with free carriers or with other defects that balance its charge, and their own scattering is left out, as is any heat that carriers conduct. For a shallow dopant, the free carriers can scatter more than the dopant does.", "The charge's pull on the ions is included only within the supercell. In 16 tests in r²SCAN, carrying it on to 11 Å by Coulomb's law typically raised the added resistivity by about 10% (from −4 to +21%), so it's probably a little low here, unless other charges screen that pull. The rates at the lowest frequencies typically rose by half, and at most nearly threefold, while some others fell. In 56 more tests it moved the lowest resonance by over 10% in about a tenth, and at most by a factor of two.", "In r²SCAN the guest has moved 1.6 Å off the site of the O that it replaces, so it isn't a plain substitution, and is more like an interstitial beside a vacancy.", "In r²SCAN the defect has less symmetry in the small supercell than in the large one. So where HSE06 and PBEsol split neighbours or stiffnesses that are alike in r²SCAN, that's probably their small supercell's doing.", "Spin–orbit coupling is left out.", "In r²SCAN, the added resistivity at 1e20 per cm³ changes by 2% without the finest mesh of wavevectors, by relaxation times, and by 3.3% if the second neighbours' own force constants come from the strain alone.", "One of the pure crystal's shear moduli can be found from its long waves in two ways, which elasticity requires to agree. As speeds of sound, they differ by 13% in r²SCAN, probably from errors in the supercell's most distant force constants. ", "The pure crystal's own force constants and scattering rates were calculated once beforehand, in 842 core-hours, which the runs below leave out.", "VASP prints its BRMIX warning once in a charged cell's first, rough run, since that starts from neutral atoms' density. That one is harmless."]}, "run_times": ["r²SCAN relaxation in VASP, 2 runs (80 atoms): 1,160 to 1,551 s each on 16 vCPUs (AMD EPYC, Intel Xeon).", "r²SCAN force constants in VASP, 7 runs (80 atoms): 867 to 8,129 s each on 16 vCPUs (AMD EPYC, Intel Xeon).", "the change in the force constants, and the supercell's stability, 10 runs: 1 to 2 s each on 4 vCPUs (AMD EPYC, Intel Xeon).", "r²SCAN relaxation in VASP, 2 runs (160 atoms): 1,216 to 2,007 s each on 32 vCPUs (AMD EPYC, Intel Xeon).", "r²SCAN force constants in VASP, 16 runs (160 atoms): 2,015 to 3,582 s each on 32 vCPUs (AMD EPYC, Intel Xeon).", "the T-matrix, and the Boltzmann equation in phono3py, 3 runs: 502 to 522 s each on 16 vCPUs (AMD EPYC).", "the scattering's phase shifts, for any resonances, 3 runs: 120 to 139 s each on 16 vCPUs (AMD EPYC, Intel Xeon).", "HSE06 relaxation in VASP, 2 runs (80 atoms): 837 to 1,629 s each on 32 vCPUs (AMD EPYC, Intel Xeon).", "HSE06 force constants in VASP, 15 runs (80 atoms): 1,845 to 4,018 s each on 32 vCPUs (AMD EPYC, Intel Xeon).", "PBEsol relaxation in VASP (80 atoms): 533 s on 16 vCPUs (Intel Xeon).", "PBEsol force constants in VASP, 2 runs (80 atoms): 1,345 to 3,425 s each on 16 vCPUs (AMD EPYC)."]}